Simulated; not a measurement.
{"formula": "HgCd3Br8", "space_group": "R-3m", "property": "band gap", "method": {"name": "HSE06, without phonons or spin–orbit coupling, but for the values that name the coupling", "program": "dft", "known_error": "In our tests on 31 oxides and halides of Zn, Cd, Ga, In, Ge, Sn or Sb, HSE06's gap was nearly always narrower than the measured one, by 0.55 eV on average."}, "notes": ["The change that spin–orbit coupling makes to the gap is from HSE06 made self-consistent with it."], "values": {"band_gap_eV": 2.93, "gap_type": "direct", "valence_top_at": "Γ", "conduction_bottom_at": "Γ", "least_direct_gap_eV": 2.93, "band_gap_with_spin_orbit_eV": 2.84, "least_direct_gap_with_spin_orbit_eV": 2.84}, "structure": {"cell": {"a": 7.99, "c": 18.865}, "sites": [["Hg", "3a", 0, 0, 0], ["Cd", "9e", 0.5, 0, 0], ["Br", "6c", 0, 0, 0.2504], ["Br", "18h", 0.1645, 0.8355, 0.5832]], "relaxed_in": "r²SCAN+rVV10", "starting_structure": "a calculated one from the Alexandria database"}, "ground_state": {"method": "r²SCAN+rVV10", "program": "dft", "energy_above_hull_meV_per_atom": 6, "band_gap_eV": 2.22, "band_gap_with_spin_orbit_eV": 2.14, "magnetic_order": "none"}, "notes_on_the_results": {"notes": ["The remaining notes are on the crystal's structure and ground state.", "The crystal's relaxation began in space group C2/m with 12 atoms in the primitive cell, and ended within 0.03 Å of the higher symmetry of space group R-3m."]}, "run_times": {"this_property": ["HSE06 single point with band energies (12 atoms, 3×3×3 k-mesh, bands at 7 k-points): 44 s on 16 vCPUs (Intel Xeon).", "HSE06 single point (12 atoms, 16 k-points): 11 s on 16 vCPUs (Intel Xeon).", "HSE06+SOC single point (12 atoms, 16 k-points): 2.1 min on 16 vCPUs (Intel Xeon).", "Together these used 49 vCPU-minutes."]}}